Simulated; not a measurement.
{"formula": "V6MoFe", "space_group": "Cmmm", "property": "magnetic ground state among collinear orders", "method": {"name": "r²SCAN", "program": "dft", "known_error": "On metals of V to Ni other than oxides and halides in our tests, it told rightly whether a magnet has a net moment or is an antiferromagnet in 82 of 96, made strong magnets' net moments 14% too large on average, and gave moments to 13 of 22 that have no magnetic order. Its competing phases and elements may have used any of our builds. Put on one zero, their energies agreed within 0.13 meV per atom in nine of ten, but about one magnetic run in fifty ended in another state."}, "notes": ["The moments are spins alone, and a site's is that within a sphere whose radius is about 0.4 of its atom's shortest bond.", "A label such as V1 counts that element's sites, in the structure's order.", "Moments that are too large can reverse the polarisation's sign, as they do in iron.", "r²SCAN puts the magnetic metals Cr, Fe and Co too low in energy beside many of their compounds, so one that has been made can seem unstable, most of all where that element is among its competing phases.", "In our tests r²SCAN made most magnetic metals' net moments too large, a few by over half. A weak moment can be several times too large, and even a large one may not be real."], "caution": "Some of these results are doubtful; see the notes after them.", "structure": {"cell": {"a": 5.921, "b": 8.538, "c": 4.156}, "sites": [["V", "4e", 0.25, 0.25, 0], ["V", "4h", 0.2535, 0, 0.5], ["V", "4j", 0, 0.2525, 0.5], ["Mo", "2a", 0, 0, 0], ["Fe", "2b", 0.5, 0, 0]], "relaxed_in": "r²SCAN", "starting_structure": "a calculated one from the Alexandria database"}, "values": {"magnetic_order": "ferrimagnetic", "kind_of_order_is_decided_in_this_method": false, "net_moment_μB_per_formula_unit": 0.15, "magnetisation_T": 0.016, "site_moments_μB": {"V1": 0.4, "V2": 0.5, "V3": -0.13, "Mo": -0.15, "Fe": -1.62}, "spin_polarisation_at_fermi_level_percent": -17, "list_of_orders": [{"order": "parallel spins on Fe with V1 and V2 opposed", "energy_meV_per_magnetic_atom": 0}, {"order": "spins opposed in none of the Fe–Fe pairs at 4.17 Å and all at 5.19 Å", "energy_meV_per_magnetic_atom": 1.8}, {"order": "spins opposed in all of the Fe–Fe pairs at 4.17 Å and none at 5.19 Å", "energy_meV_per_magnetic_atom": 29}, {"order": "spins opposed in all of the Fe–Fe pairs at 4.17 Å and all at 5.19 Å (1.2 μB on Fe)", "energy_meV_per_magnetic_atom": 47}]}, "ground_state": {"method": "r²SCAN", "program": "dft", "energy_above_hull_meV_per_atom": 32}, "notes_on_the_results": {"notes": ["By their coarse meshes of k-points, the list's energies can be several meV off.", "The polarisation is averaged over about 0.1 eV, and is negative since it favours the minority spin.", "The magnetic order is undecided, since the lowest states are too close to rank with confidence. The values are for one of them.", "This is the lowest state found from 46 collinear starts. The list's distances and energies, per Fe, are from rougher runs with fewer k-points, on the structure relaxed from parallel spins. The list leaves out the state without moments, which lies at +51."]}}